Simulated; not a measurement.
{"film": "amorphous InGaZnO₄ (cooled at 3 K/ps)", "defect": "one added H", "method": "Plane-wave PAW DFT in VASP 6.6.1, with the potentials In_d, Ga_d_GW, Zn, O and H, at 450 eV, in a periodic amorphous cell of about 72 metal atoms, made self-consistent at the one k-point (¼, ¼, ¼). Each run begins with a rough one in PBEsol, which in a charged cell gives a BRMIX warning, as it starts from neutral atoms. Every run is a single point at a structure that r²SCAN relaxed in our DFT code, in a cell that a learned potential had quenched. A defect's structure is a minimum from a search about one site. It needn't be the lowest there, nor its charge the stable one. The cell has one defect for about 100 O, and a uniform background cancels any charge. Its O are matched to the perfect film's by the least movement, which also names any vacant site, and a distance from the defect is from the nearest of that site and its H. r²SCAN and LAK are meta-GGAs, and HSE06 is a screened hybrid. A shift is a core electron's binding energy, as XPS sees it, less its element's mean in the perfect cell. An initial-state shift has no hole, and is that of the depth of r²SCAN's 1s level, for the metals too. A shift with the hole comes from the cost in total energy of taking an electron from one atom's O 1s, In 3d, Ga 2p or Zn 2p shell and out of the cell, while the valence electrons relax, without spin, and the atoms and the other core electrons are held. That cost less the 1s level's depth is set against its mean over eight O, or two atoms of that metal, drawn at random from the perfect cell, and the difference is added to the initial-state shift. A defect's cell is aligned with the perfect one on the levels of the half of the atoms that lie furthest from the defect. The atoms described are any hydroxyl's O, the nearest metal to any H on metal and, where electrons are trapped, the nearby metal or pair of metals whose spheres gain most s electrons in r²SCAN. Beside an H, those must also match the metals that hold the electrons in our DFT code. If that leaves no O or no metal, the most changed one is added, which is that within 4 Å whose 1s level the defect moves most, up or down. In, Ga and Zn count as bonded to O within 2.65, 2.35 and 2.5 Å, and to H within 2.45, 2.2 and 2.25, and H to O within 1.3.", "film's_making": "The film is modelled by 8 cubic, periodic and stoichiometric cells of 168 atoms, with no surface and no hydrogen of their own. A learned potential cooled each from a melt, at 3 K/ps from 1,900 to 700 K, at no pressure. r²SCAN relaxed the cells to zero pressure, though a cube keeps a shear stress of about 1 GPa, and aged them: it put a vacancy (neutral, and +2) or a proton at each O, or a hydride beside each metal atom, relaxed, undid that and relaxed again, and kept any form that was over 0.04 eV lower with no O–O or metal–metal bond. A wider search can still find lower ones. A sputtered or ALD film isn't made so, and its structure may differ.", "known_errors": "An initial-state shift can have the wrong sign beside a defect: in our first 450 or so defects, r²SCAN's hole added 0.4 to 1.0 eV at a hydroxyl, and took 0.3 to 1.0 eV from a metal with trapped electrons, 0.2 ± 0.1 from a hydride's metal and 0.1 ± 0.2 from an O beside a vacancy. Beside a charged defect that was alone, with no free carriers, the shifts would be roughly 0.2 eV higher for each positive charge and lower for each negative one, which can be 100% of them, and that isn't added. The few drawn atoms leave the zero of the shifts with a hole unsure by about 0.04 eV, or 8% of a shift of 0.5 eV. In five defects' cells, a cutoff of 600 eV or four k-points moved r²SCAN's shifts by at most 0.01 eV, or 2% of their mean size. Between gases, such shifts were within about 5% of those of PySCF with all electrons, though each metal had only two or three gases. No larger cell was tried, and no second code has repeated a film.", "lab_check": "Against hydroxyls' measured O 1s shifts in eight crystalline hydroxides and oxyhydroxides, r²SCAN's were 14% (0.16 eV) off on average, mostly too small, which passes our bar of 25%. LAK's and HSE06's were 12% off. In amorphous InGaZnO₄, ZnGa₂O₄ and ZnAl₂O₄, seven separations of O 1s from a metal's line, less the same in that metal's own oxide, were 92% (0.23 eV) off in r²SCAN, which misses that bar, though the sources themselves scatter by 0.1 to 0.3 eV. The shifts of metal–metal bonds in GaSe and InSe had the right sign and were 33% too small, but are too few for a test. No shift at a vacancy or a hydride was checked.", "series": "XPS shifts: added H atoms in amorphous InGaZnO₄ (cooled at 3 K/ps)", "cell": {"name": "cell 4, site 108", "atoms_with_no_defect": "In24 Ga24 Zn24 O96", "side_Å": 12.76, "film's_density_g/cm³": 5.88}, "charge": "−1", "hydrogen_is": "H on metal", "atoms_within_4_Å_of_the_defect_or_described_below,_by_their_numbers_in_this_cell,_xyz_in_Å": "H 168: 0.00 0.00 0.00; Zn 69: 0.28 0.98 -1.24; Zn 70: 1.07 0.20 1.58; O 104: -0.52 -2.29 -0.80; In 12: 1.53 -1.69 -1.03; O 85: -0.16 1.75 1.79; O 72: 2.49 -0.15 0.22; O 116: 0.10 -1.40 2.17; O 130: -2.65 -0.32 0.46; Zn 68: -1.99 1.43 1.17; O 97: -1.55 1.20 -1.91; O 158: 1.28 -0.16 -2.50; In 4: -1.54 -2.15 1.01; O 108: 1.10 2.74 -0.64; Ga 47: -2.85 -0.10 -1.35; Zn 50: 2.89 1.69 -0.55; Ga 37: 0.61 3.30 1.07; O 150: 2.07 -3.37 0.18", "about_this_form": ["This form came from a search for H on metal, which usually isn't the lowest at this charge: in r²SCAN a hydroxyl beside a metal–metal bond is often lower.", "The film doesn't go back once this defect is undone, so its changes include a lasting rearrangement."], "atoms": [{"line": "O 1s of atom 72", "is": "the most changed O within 4 Å", "neighbours_(and_how_many_O_each_metal_has)": "Zn at 1.99 Å (4 O), Zn at 2.04 Å (4 O), Zn at 2.08 Å (5 O), In at 2.20 Å (6 O)", "from_the_defect_Å": 2.51, "in_the_perfect_film": "Zn at 1.91 Å (4 O), Zn at 2.07 Å (4 O), Zn at 2.09 Å (4 O), In at 2.16 Å (6 O)", "moved_from_there_Å": 0.77, "initial-state_shift_in_r²SCAN_eV": -0.25, "of_which_the_change_from_the_perfect_film_eV": -0.28, "shift_with_the_hole_eV": {"r²SCAN": -0.58, "LAK": -0.62, "HSE06": -0.61}}, {"line": "Zn 2p of atom 69", "is": "the nearest metal to an H on metal", "neighbours": "O at 1.95, 1.97 and 2.03 Å; H at 1.61 Å; nearest metal Zn at 2.80 Å", "from_the_defect_Å": 1.61, "in_the_perfect_film": "O at 1.94, 1.95, 2.03 and 2.09 Å; nearest metal Zn at 2.67 Å", "moved_from_there_Å": 0.21, "initial-state_shift_in_r²SCAN_eV": 0.35, "of_which_the_change_from_the_perfect_film_eV": 0.04, "shift_with_the_hole_eV": {"r²SCAN": -0.08, "LAK": -0.14, "HSE06": -0.12}}], "other_atoms_within_4_Å": {"columns": "the atom (and its neighbours), its distance from the defect in Å, its initial-state shift in r²SCAN, and the change in that from the perfect film, in eV", "rows": ["Zn 70 (4 O and 1 H, was 4 O) 1.92 -0.04 0.00", "O 104 (In3) 2.48 -0.61 -0.14", "In 12 (6 O) 2.50 0.09 0.07", "O 85 (GaZn3) 2.51 -0.02 -0.14", "O 116 (In2Zn2) 2.58 0.00 -0.12", "O 130 (In2GaZn) 2.71 0.10 0.04", "Zn 68 (4 O) 2.72 -0.18 0.06", "O 97 (Ga3Zn) 2.73 0.46 -0.10", "O 158 (In2GaZn) 2.81 -0.21 0.03", "In 4 (6 O) 2.83 -0.12 0.01", "O 108 (GaZn3) 3.02 0.40 0.11", "Ga 47 (4 O) 3.16 -0.06 -0.01", "Zn 50 (4 O) 3.40 0.05 -0.13", "Ga 37 (4 O) 3.53 -0.26 0.00", "O 150 (In3Ga) 3.96 0.38 -0.17"]}, "initial-state_shifts_in_r²SCAN_of_the_cell's_96_O": {"mean_change_from_the_perfect_film_of_the_9_within_4_Å_eV": -0.09, "greatest_eV": {"here": 0.85, "at_the_same_sites_in_the_perfect_film": 0.93}, "number_over_+0.8_eV": {"here": 1, "at_the_same_sites_in_the_perfect_film": 2}}, "rough_addition_to_the_shifts_beside_the_defect_if_it_were_alone,_with_no_background_or_free_carriers,_as_a_point_charge_in_the_film's_calculated_static_permittivity_eV": -0.2, "mean_seconds_for_one_hole_on_16_vCPUs,_with_the_last_two_starting_from_r²SCAN's_orbitals": {"the start in PBEsol": 246, "r²SCAN": 368, "LAK": 366, "HSE06": 2388}, "run_times": ["r²SCAN ground state, with core levels and field gradients, in VASP, 2 runs (168 to 169 atoms): 518 to 926 s each on 16 vCPUs (AMD EPYC).", "single points with a core hole in r²SCAN, then LAK, then HSE06, in VASP, 2 runs (169 atoms): 3,263 to 3,474 s each on 16 vCPUs (AMD EPYC, Intel Xeon).", "LAK ground state, with core levels and field gradients, in VASP (169 atoms): 1,425 s on 16 vCPUs (AMD EPYC).", "HSE06 ground state, with core levels and field gradients, in VASP (169 atoms): 3,777 s on 16 vCPUs (AMD EPYC)."]}